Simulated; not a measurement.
{"formula": "La7Mo7O30", "space_group": "R-3", "property": "surface energy and band edges", "of": {"face": "(4 1 -5 0)", "termination": "3 O, with 4 O at 0.30 Å beneath it as cut"}, "method": {"name": "r²SCAN+U (U = 2.7 eV on Mo) on a slab", "program": "dft"}, "notes": ["The cut parts a slightly buckled plane of atoms, and a face that ends in the whole plane can have very different values.", "The cut breaks 13.4 La–O (2.47 to 2.94 Å) and 6.7 Mo–O (1.82 to 2.26 Å) bonds per nm², for the two new faces together.", "With a U, the d or f electrons at a face may have several states, and no other was sought.", "The slab is bare and stoichiometric. A learned potential (PET-OMat) chose its cut and starting positions, from which r²SCAN+U relaxed it.", "The remaining notes are on the crystal's structure and ground state.", "The gap in r²SCAN+U may be too narrow, but a U on Mo or W can also open a gap in a crystal that is really a metal.", "r²SCAN+U can choose the wrong magnetic order, or give one to a crystal that really has none."], "caution": "Some of these results are doubtful; see the notes after them.", "structure": {"cell": {"a": 17.083, "c": 6.872}, "sites": [["La", "3a", 0, 0, 0], ["La", "18f", 0.0136, 0.2168, 0.3296], ["Mo", "3b", 0, 0, 0.5], ["Mo", "18f", 0.0088, 0.1964, 0.8291], ["O", "18f", 0.0373, 0.9279, 0.3048], ["O", "18f", 0.0421, 0.4224, 0.6622], ["O", "18f", 0.0522, 0.5936, 0.9738], ["O", "18f", 0.0558, 0.8832, 0.9595], ["O", "18f", 0.0951, 0.2391, 0.6396]], "relaxed_in": "r²SCAN+U (U = 2.7 eV on Mo)", "starting_structure": "a calculated one from the Materials Project", "slab": {"atoms": 176, "thickness_A": 12.9, "surface_cell": {"a": 6.87, "b": 26.2, "gamma": 95.0}}}, "values": {"surface_energy_J_per_m2": null, "ionisation_energy_eV": null, "electron_affinity_eV": null}, "ground_state": {"method": "r²SCAN+U", "program": "dft", "energy_above_hull_meV_per_atom": 1, "magnetic_order": "ferromagnetic", "kind_of_order_is_decided_in_this_method": false}, "notes_on_the_results": {"notes": ["More than 3.5 Å below the face, neighbouring atoms move 0.5 Å against each other as the slab relaxes, so it may no longer be a piece of this crystal. So its figures are unreliable, and none is given as a value.", "The remaining notes are on the crystal's structure and ground state.", "The magnetic order is undecided, since the lowest states are too close to rank with confidence.", "The gap depends on the order: in r²SCAN+U and on the same k-points, another state, with opposed spins and no net moment, has a gap that is 0.07 eV wider."], "on_the_method": {"known_error": "None applies, since it gives no value."}}, "run_times": {"this_property": ["The learned potential PET-OMat, first guess at the structure, which DFT may not use (44 atoms): 10 s on 4 vCPUs (Intel Xeon).", "The learned potential PET-OMat, screening and relaxations of candidate slabs, 6 runs: from 9 s (at most 96 atoms) to 22 min (at most 200 atoms, 11 faces) on 16 vCPUs (AMD EPYC), summing to 40 min.", "r²SCAN+U relaxation in a fixed cell (88 atoms, 6 k-points, spin-polarised, cell with vacuum, 12 steps): 24 min on 16 vCPUs (AMD EPYC).", "r²SCAN+U relaxation in a fixed cell, 4 runs (spin-polarised, cell with vacuum): from 13 min (132 atoms, 6 k-points, 5 steps) to 2.1 h (176 atoms, 3 k-points, 22 steps) on 32 vCPUs, summing to 4.3 h.", "r²SCAN+U single point, 6 runs (spin-polarised): from 38 s (44 atoms, 18 k-points) to 7.5 min (132 atoms, 2 k-points, cell with vacuum) on 16 vCPUs (AMD EPYC), summing to 16 min.", "r²SCAN+U single point, 4 runs (spin-polarised, cell with vacuum): from 3.7 min (132 atoms, 6 k-points) to 24 min (220 atoms, 6 k-points) on 32 vCPUs, summing to 44 min.", "r²SCAN+U single point with band energies (132 atoms, 6 k-points, bands at 17 k-points, spin-polarised, cell with vacuum): 8.9 min on 32 vCPUs (AMD EPYC).", "r²SCAN+U single point with band energies (44 atoms, 3×3×3 k-mesh, bands at 1 k-point, spin-polarised): 33 s on 16 vCPUs (AMD EPYC).", "HSE06 single point with band energies (44 atoms, 3×3×3 k-mesh, bands at 1 k-point, spin-polarised): 6.7 min on 32 vCPUs (AMD EPYC).", "PBEsol+U single point (44 atoms, 5 k-points, spin-polarised): 27 s on 4 vCPUs (AMD EPYC).", "HSE06 single point (44 atoms, 3×3×3 k-mesh, spin-polarised): 14 min on 16 vCPUs (AMD EPYC).", "HSE06 single point, 2 runs (spin-polarised, cell with vacuum): 1.8 h (88 atoms, 4 k-points) and 4.1 h (132 atoms, 2 k-points) on 32 vCPUs.", "r²SCAN+U single point with band energies, out of memory (220 atoms, 6 k-points, bands at 17 k-points, spin-polarised, cell with vacuum): 22 min on 32 vCPUs (Intel Xeon).", "Together these used 396 vCPU-hours.", "These runs were for 3 cuts of its faces together."]}}